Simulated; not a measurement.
{"what": "the N 1s and O 1s XPS lines at a defect", "defect": "La in place of Ti", "place": "in the electrode's outer plane at interface 1", "stack": "monoclinic HfO₂(010) between TiN(001) electrodes with 3.7 more O per nm²", "series": ["XPS lines: The electrode's outermost Ti site at interface 1, in a stack of monoclinic HfO₂(010) between TiN(001) electrodes with 3.7 more O per nm², by what takes it"], "model": "The clean cell has 296 atoms and an area of 107 Å², with sides of 10.6 and 10.7 Å. It repeats the electrode and the oxide with no vacuum, so it's a shorted capacitor with two interfaces, whose outer planes of metal are 21.8 Å apart. The electrode is 5 atomic planes of rock-salt TiN(001). It's strained by +2.5% and −3.0% in the plane, to fit the oxide, which has r²SCAN's lattice. The oxide has 4 O atoms beyond its formula for each interface. From interface 1 to 2, its planes of 8 cations have 12, 16, 16, 16, 16, 16, 16 and 12 O atoms before, between and after them. The learned potential PET-MAD annealed its faces from 2200 K, with springs that kept the electrode whole and the layers from mixing. r²SCAN took the lowest of 3 such stacks, tried 14 local disturbances on it (none of the last round lowered it by over 0.06 eV), and relaxed its atoms and period. It is one model, and a real interface has many structures. ", "method": "XPS binding energies by ΔSCF in VASP 6.6.1, with plane waves to 420 eV and PAW potentials, in the meta-GGA r²SCAN, the meta-GGA LAK and the GGA PBEsol, each self-consistent. A binding energy is the total energy with one core electron taken from one atom, less the ground state's, with the atoms held. The valence electrons relax about the hole. The hole is spherical and has no spin, and the other core electrons are frozen, so there are no multiplets, spin–orbit splittings, satellites or widths. The structures were relaxed beforehand in our DFT code's r²SCAN. The runs have the one k-point (¼, ¼, 0), 0.2 eV of Gaussian smearing and no spin. The electron goes to the Fermi level, so the cell stays neutral. The hole's periodic images are removed by this study's own model of a Gaussian charge between grounded plates, with the oxide's calculated optical permittivity. The metal's electrons screen the hole, partly on its own atom, whose gain is counted in the bands within about 1 eV of the Fermi level. Holes are made only in the metal and within about 5.5 Å of it, since in so small a cell a further one and its images can pull the oxide's conduction band down to the Fermi level. The defect has the lowest form that a search found near its site, from starts that were built by rule or proposed by learned potentials. It's named as it was built, and its bonds show what it became. Only a few of the added and near atoms have a hole. Most near ones were picked for a bond to an added atom or for the largest change of their potential in our DFT code, so they aren't typical. The Fermi level sets its charge. Its own images are removed by that model too, with the static permittivity and a charge that is fitted to the far atoms' levels. The PAW files are Hf_sv_GW, La, N, O and Ti_sv. Where mixing didn't settle, a run went on by direct minimisation, and any error from FEXCP is that first try's.", "known_errors": "Against measurements, this study's HSE06 values (r²SCAN's at metals) were off on average by 0.32 eV (28.4%) in 55 shifts of atoms at interfaces or defects (with the right sign in 50 of the 51 of 0.3 eV or more), 0.33 eV (12.1%) in 16 shifts between layers (with the right sign in 16 of the 16 of 0.3 eV or more) and 0.42 eV (42% of a typical shift of 1 eV) in 38 lines counted from another element's or from a metal's Fermi level. Our marks are 25% with nine right signs in ten for each of the first two groups, and 0.5 eV for the third. By those, the first misses. Without GeO₂'s values, whose miss led us to change Ge's PAW file, the first group was 0.29 eV (26.6%) off, and the first misses. 49 more measured values have no calculated one. A measured peak's assignment to a bonding is itself often inferred, and some were measured on another shell, as Ga's and Ge's 3d. Of the shifts in the first two groups, O's 12 were 0.50 eV (32.1%) off. As a test of the frozen core, HSE06's shifts between gas molecules were set against all-electron ΔSCF in PySCF: N 1s was, on average over 5 shifts, 0.07 eV (2%) off; O 1s was, on average over 15 shifts, 0.02 eV (1%) off. The oxide's binding energies include this model's interface dipole, and are probably too high: against 18 measurements, such stacks' barriers for electrons in our DFT code's HSE06 were 0.8 eV off on average (25%) with oxidised interfaces and 1.3 eV (42%) with stoichiometric ones, mostly too low. In r²SCAN, in two stacks on Ru, a 4 × 4 mesh of k-points lowered the metal's line by 0.12 to 0.13 eV, which can be most of a metal atom's shift, and six of the oxide's by up to 0.06 eV (6% of a shift of 1 eV). In four stacks, twice the area moved eight of the oxide's lines by −0.07 to +0.12 eV. It raised most those whose hole draws part of an electron into the oxide, as happens where the barrier is low. ", "notes": ["No hole was made on La, as in tests that pulled its empty 4f shell under the filled levels, and didn't converge."], "conventions": "A shift is positive where the binding energy is higher, and counts from a layer's mean line in the clean stack: N 1s from that of the electrode and O 1s from that of the monoclinic HfO₂(010). A mean line is that of the layer's regular inner atoms, with their mean initial state and the mean screening of up to three of them. In the oxide they are those 3 to 5.5 Å from the metal, which screens them more than it would a thick film, and so unevenly that this zero is uncertain by a few tenths of an eV. A shift's initial-state part is that of the core's Kohn–Sham level in the ground state, and its final-state part is the rest, which comes from how the hole is screened. Each binding energy is calculated as a difference from the same line in a gas, and put on an absolute scale by the measured N 1s at 405.56 eV in NH₃ (as given in Huang, J. Chem. Theory Comput., 20, 7990, 2024) and O 1s at 539.9 eV in H₂O (as given in Huang, J. Chem. Theory Comput., 20, 7990, 2024). A shift uses no measured value. Bader charges are our DFT code's, in r²SCAN, without the hole. Atoms keep their numbers in the clean stack. A depth counts from the plane that divides two layers, which an interface's own atoms can lie on either side of. Added atoms follow the last. A change is an atom's binding energy with the defect, less its own in the clean stack. Places in Å count from the defect's centre, with z across the layers.", "mean_lines_of_the_clean_stack": [{"line": "N 1s", "layer": "electrode", "inner_atoms": 12, "of_which_a_hole_counts_in_the_mean": 1, "shift_eV": "the zero", "N 1s binding energy from the Fermi level, eV": {"r²SCAN": 397.16, "LAK": 397.1, "PBEsol": 397.37}, "standard_deviation_of_their_initial_state_shifts_in_PBEsol_eV": 0.01}, {"line": "O 1s", "layer": "monoclinic HfO₂(010)", "inner_atoms": 32, "of_which_a_hole_counts_in_the_mean": 3, "shift_eV": "the zero", "O 1s binding energy from the Fermi level, eV": {"r²SCAN": 530.87, "LAK": 530.89, "PBEsol": 530.91}, "standard_deviation_of_their_initial_state_shifts_in_PBEsol_eV": 0.19, "part of the line that is screening by the other layers, in the continuum model, eV": -0.27}], "the_same_atoms_in_the_clean_stack": [{"atom": "N116", "place": "in the electrode's outer plane at interface 1", "bonds_angstrom": {"Ti119": 2.034, "Ti114": 2.063, "Ti95": 2.116, "Ti118": 2.189, "Ti115": 2.219}, "bader_charge": -1.71, "N 1s shift, eV": {"r²SCAN": -0.49, "LAK": -0.52, "PBEsol": -0.47}, "parts_of_PBEsol's_shift_eV": {"initial_state": -0.41, "final_state": -0.06}, "N 1s binding energy from the Fermi level, eV": {"r²SCAN": 396.67, "LAK": 396.58, "PBEsol": 396.9}}, {"atom": "O123", "place": "2.0 Å into the monoclinic HfO₂(010) from the electrode's outer plane at interface 1", "bonds_angstrom": {"Ti118": 1.978, "Hf130": 2.046, "Hf135": 2.204}, "bond_angles_degrees": [104, 112, 139], "bader_charge": -1.32, "O 1s shift, eV": {"r²SCAN": -0.47, "LAK": -0.45, "PBEsol": -0.47}, "parts_of_PBEsol's_shift_eV": {"initial_state": 0.02, "final_state": -0.49}, "O 1s binding energy from the Fermi level, eV": {"r²SCAN": 530.4, "LAK": 530.44, "PBEsol": 530.44}, "its_gain_of_electrons_with_the_hole_in_r²SCAN": 0.0}, {"atom": "N107", "place": "in the electrode's outer plane at interface 1", "bonds_angstrom": {"Ti119": 2.081, "Ti111": 2.085, "Ti92": 2.108, "Ti118": 2.12, "Ti112": 2.145}, "bader_charge": -1.68, "N 1s shift, eV": {"r²SCAN": -0.56, "LAK": -0.57, "PBEsol": -0.55}, "parts_of_PBEsol's_shift_eV": {"initial_state": -0.5, "final_state": -0.05}, "N 1s binding energy from the Fermi level, eV": {"r²SCAN": 396.6, "LAK": 396.52, "PBEsol": 396.83}}], "with_the_defect": [{"place": "0.5 Å outside the electrode's outer plane at interface 1", "new_bonds_angstrom": {"N88–La297": 2.7, "N102–La297": 2.42, "N106–La297": 2.37, "N107–La297": 2.34, "N116–La297": 2.5, "O123–La297": 2.21, "O292–La297": 2.61}, "broken_bonds_angstrom": {"Hf134–O292": 2.89}, "atoms_with_a_hole": [{"atom": "N116", "which": "bonded to the added La", "place": "in the electrode's outer plane at interface 1", "bonds_angstrom": {"Ti95": 1.981, "Ti115": 2.012, "Ti114": 2.053, "Ti119": 2.188, "La297": 2.501}, "bader_charge": -1.61, "N 1s shift, eV": {"r²SCAN": -1.02, "LAK": -1.06, "PBEsol": -0.97}, "parts_of_PBEsol's_shift_eV": {"initial_state": -0.91, "final_state": -0.06}, "N 1s binding energy from the Fermi level, eV": {"r²SCAN": 396.14, "LAK": 396.03, "PBEsol": 396.41}, "change_eV": {"r²SCAN": -0.53, "LAK": -0.55, "PBEsol": -0.5}, "parts_of_PBEsol's_change_eV": {"initial_state": -0.51, "final_state": 0.01}}, {"atom": "O123", "which": "bonded to the added La", "place": "2.4 Å into the monoclinic HfO₂(010) from the electrode's outer plane at interface 1", "bonds_angstrom": {"Hf135": 1.982, "Hf130": 2.005, "La297": 2.213}, "bond_angles_degrees": [100, 117, 132], "bader_charge": -1.32, "O 1s shift, eV": {"r²SCAN": -0.45, "LAK": -0.46, "PBEsol": -0.44}, "parts_of_PBEsol's_shift_eV": {"initial_state": -0.37, "final_state": -0.07}, "O 1s binding energy from the Fermi level, eV": {"r²SCAN": 530.43, "LAK": 530.43, "PBEsol": 530.47}, "its_gain_of_electrons_with_the_hole_in_r²SCAN": 0.0, "change_eV": {"r²SCAN": 0.02, "LAK": -0.01, "PBEsol": 0.03}, "parts_of_PBEsol's_change_eV": {"initial_state": -0.39, "final_state": 0.42}}, {"atom": "N107", "which": "bonded to the added La", "place": "in the electrode's outer plane at interface 1", "bonds_angstrom": {"Ti112": 1.943, "Ti92": 1.984, "Ti111": 2.142, "Ti119": 2.321, "La297": 2.344}, "bader_charge": -1.61, "N 1s shift, eV": {"r²SCAN": -1.09, "LAK": -1.13, "PBEsol": -1.05}, "parts_of_PBEsol's_shift_eV": {"initial_state": -1.04, "final_state": -0.01}, "N 1s binding energy from the Fermi level, eV": {"r²SCAN": 396.07, "LAK": 395.97, "PBEsol": 396.33}, "change_eV": {"r²SCAN": -0.53, "LAK": -0.56, "PBEsol": -0.5}, "parts_of_PBEsol's_change_eV": {"initial_state": -0.54, "final_state": 0.04}}], "near_atoms_angstrom": {"La297": [0.0, 0.0, 0.0], "O123": [1.17, -0.28, 1.86], "N107": [-2.19, 0.41, -0.73], "N106": [0.34, 2.25, -0.66], "N102": [2.23, -0.6, -0.72], "N116": [-0.2, -2.38, -0.73], "O292": [-1.46, -1.64, 1.41], "N88": [0.05, -0.08, -2.7], "Ti119": [-2.3, -1.88, -0.37], "Ti105": [2.54, 1.8, -0.48], "Ti111": [-1.83, 2.52, -0.59], "Hf130": [0.21, -1.86, 2.64], "Ti114": [1.81, -2.74, -0.54], "Ti92": [-2.0, 0.32, -2.7], "O128": [-2.05, 2.31, 1.4], "Ti91": [0.37, 2.04, -2.7], "Ti87": [2.1, -0.5, -2.67]}, "PBEsol's initial-state changes of the near atoms' lines, with no hole, eV": {"O123 1s": -0.39, "N107 1s": -0.54, "N106 1s": -0.43, "N102 1s": -0.43, "N116 1s": -0.51, "O292 1s": -0.09, "N88 1s": -0.27, "Ti119 2p": 0.11, "Ti105 2p": -0.03, "Ti111 2p": -0.17, "Hf130 4f": -0.4, "Ti114 2p": -0.02, "Ti92 2p": 0.11, "O128 1s": 0.08, "Ti91 2p": 0.14, "Ti87 2p": 0.11}}], "agreement_of_the_functionals_on_the_changes": {"margin": 0.1, "all methods": {"on_each_atom's_sign": {"agree": 2, "disagree": 0, "too_close_to_tell": 1}, "on_each_pair's_order": {"agree": 2, "disagree": 0, "too_close_to_tell": 1}}, "LAK against r²SCAN": {"on_each_atom's_sign": {"agree": 2, "disagree": 0, "too_close_to_tell": 1}, "on_each_pair's_order": {"agree": 2, "disagree": 0, "too_close_to_tell": 1}, "mean_difference": -0.0267, "mean_absolute_difference_as_percent_of_the_mean_size": 7.4, "mean_absolute_difference_in_changes_between_atoms_as_percent_of_their_mean_size": 1.8}, "PBEsol against r²SCAN": {"on_each_atom's_sign": {"agree": 2, "disagree": 0, "too_close_to_tell": 1}, "on_each_pair's_order": {"agree": 2, "disagree": 0, "too_close_to_tell": 1}, "mean_difference": 0.0233, "mean_absolute_difference_as_percent_of_the_mean_size": 6.5, "mean_absolute_difference_in_changes_between_atoms_as_percent_of_their_mean_size": 3.6}}, "median minutes for one hole on 32 CPUs, with each functional starting from the last one's orbitals": {"PBEsol": 13.0, "r²SCAN": 10.0, "LAK": 17.8}, "run_times": ["single points of the ground state in VASP, in PBEsol, then r²SCAN, then LAK, 2 runs (296 atoms): 2,646 to 3,055 s each on 32 vCPUs (AMD EPYC).", "single points with a core hole in VASP, in PBEsol, then r²SCAN, then LAK, 10 runs (296 atoms): 1,651 to 4,852 s each on 32 vCPUs (AMD EPYC, Intel Xeon)."]}